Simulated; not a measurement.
{"formula": "K2NaAg3(CN)6", "space_group": "P-31m", "property": "Bader charges", "method": {"name": "r²SCAN, with Bader's analysis of the density", "program": "our DFT code", "known_error": "In our tests on over 100 crystals, our DFT code's and VASP's mean charges of an element differed by 0.01 e in the median, and by about 0.3 e at most, in perchlorates, where our DFT code's match a calculation with all the electrons."}, "notes": ["A Bader charge is not an oxidation state: in a salt it's usually smaller, and in an alloy it also counts how the atoms share the space.", "Our own script averages the atoms' charges, and gives any maximum of the density on a bond between two like atoms of a non-metal or metalloid to those atoms.", "The remaining notes are on the crystal's structure and ground state.", "The gap in r²SCAN is typically 20 to 30% too narrow, by our tests."], "structure": {"cell": {"a": 6.883, "c": 8.684}, "sites": [["K", "2c", "1/3", "2/3", 0], ["Na", "1a", 0, 0, 0], ["Ag", "3g", 0.5, 0, 0.5], ["C", "6k", 0.3642, 0, 0.2908], ["N", "6k", 0.2942, 0, 0.169]], "relaxed_in": "r²SCAN", "starting_structure": "a measured one from the Crystallography Open Database"}, "values": {"mean_charges_e": {"K": 0.88, "Na": 0.9, "Ag": 0.46, "C": 0.82, "N": -1.5}, "mean_basin_volumes_Å3": {"K": 20.5, "Na": 8.8, "Ag": 25.4, "C": 13.7, "N": 22.9}}, "ground_state": {"method": "r²SCAN", "program": "our DFT code", "energy_above_hull_meV_per_atom": 208, "magnetic_order": "none"}, "notes_on_the_results": {"notes": ["The basins leave out 3% of the cell, where the density is under 0.001 electrons per bohr³."]}, "run_times": {"this_property": ["Our DFT code, r²SCAN single point with Bader charges (18 atoms, 150 k-points): 32 s on 4 vCPUs (AMD EPYC)."]}}